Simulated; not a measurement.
{"material": "amorphous Ti₀.₈Hf₀.₂O₂ on monolayer MoS₂", "family": "amorphous insulators on monolayer channels", "design": {"channel": "MoS2", "host": "Ti", "guest": "Hf", "share": 0.2, "nitrogen": 0}, "what": "one periodic stack of amorphous Ti₀.₈Hf₀.₂O₂ and monolayer MoS₂, with two interfaces", "formula": "Hf8Mo12Ti32H8O84S24", "method": "A stack is periodic, with one perfect trigonal prismatic sheet of 12 formula units between the two faces of a film of the insulator. The film was melted and quenched alone by the learned potential PET-MAD, with every mass set to 25 u, and four hydrogens on each face, which extra anions balance (two H₂O in an oxide). Restraints kept it within 21 Å, the anions apart, and each hydrogen on an anion near its face. That potential, with D3's dispersion, laid the sheet on the film and set the stack's height. Then r²SCAN+rVV10 relaxed its atoms for up to about eight steps at Γ, and r²SCAN at one other k-point lined up the sheet and the film's middle by the potentials at their atoms. The insulator's edges are medians over 6 cells of the glass alone, which PET-MAD quenched and r²SCAN relaxed. They are from PBE0 with 1/ε∞ of exact exchange, in one snapshot of PET-MAD's zero-point and 300 K vibrations. The sheet is cut from the 2H crystal, as r²SCAN+rVV10 relaxes that. Its edges are the free sheet's in HSE06, each moved as spin–orbit coupling moves r²SCAN's. The code is our DFT code, but for the crystal, the spin–orbit shifts and the glass's ε∞, which are VASP's.", "check_against_measurements": {"summary": "This method failed its check, against 20 barriers for holes by photoemission on MoS₂ and WS₂ of one or more layers. A change of insulator was 1.31 eV off (root mean square), where 0.5 was allowed and predicting no change gives 1.28. The values were 1.0 eV off, and the worst, one each of TiO₂ and ZnO, 2.5 eV. Three changes of channel on silica were 0.95 eV off, against 0.57. Six conduction edges by internal photoemission were from 0.4 eV too low to 1.4 eV too high. These figures are from before hydrogen was tethered to the anions in the melt. The channel's gap, which the barrier for electrons subtracts, is unchecked, as are the density, the permittivity and the bonds.", "properties": {}}, "caveats": ["The barriers rest on the dipoles of the film's faces, which the potential and the assumed amount of hydrogen set, and the standard errors leave that out. The potential feels no long-range field, and nothing keeps a film unpolarised. So a stack's barriers are for the film's middle, between faces whose own can differ by 2 eV. An insulator that is grown on a sheet may meet it quite differently, and its screening of the sheet's gap isn't included.", "A stack has a gap if r²SCAN gives it over 0.3 eV at its one k-point. The others are averaged in, and the mean is unsound if they are the majority.", "By our own rule, a cell is partly crystallised if its cations' strongest Bragg peak is over half a perfect crystal's. Glassy ones have 0.15 to 0.4 of it, and some lie between.", "The hybrid's gaps of these glasses can miss those of real films by about 2 eV either way. Silica's is 9.9 eV against a measured 8.9 (Afanas'ev and Stesmans, 2000).", "The quick quench leaves defects in some films, such as molecules of water, or silicon with under four anions."], "against_photoemission": "This very pair wasn't compared. In the check's TiO₂ on monolayer MoS₂, the barrier for holes is within 0.1 eV of one group's measured value. In the check's TiO₂ on multilayer MoS₂, the barrier for holes is 2.49 eV above one group's measured value. Those two groups' measurements conflict by about 2.5 eV, once the calculated change with thickness is allowed for. This design may miss by another amount.", "this_stack": {"electron_barrier_ev": 0.761, "hole_barrier_ev": 1.955, "r2scan_gap_at_one_k_point_ev": 1.959}, "mean_of_all_stacks": {"electron_barrier_ev": 0.654, "hole_barrier_ev": 2.063, "percent_with_a_gap": 100.0}, "partly_crystallised": false, "strongest_bragg_peak_of_the_cations": 0.214, "closest_pair_across_without_hydrogen": {"atoms": "S–O", "angstrom": 2.93}, "hydrogens_on_no_anion": 0, "oxygens_with_two_or_more_hydrogens": 2, "quench_ps": 13.8, "structure_from_learned_potential": {"lattice_angstrom": [[11.0, 0.0, 0.0], [-5.5, 9.526, 0.0], [0.0, 0.0, 24.104]], "sites_fractional": [["Mo", 0.1629, 0.6519, 0.0555], ["S", 0.8285, 0.3189, 0.9906], ["S", 0.8308, 0.3204, 0.1197], ["Mo", 0.3303, 0.9872, 0.0562], ["S", 0.9961, 0.6528, 0.9913], ["S", 0.9965, 0.6526, 0.1199], ["Mo", 0.1628, 0.1533, 0.0557], ["S", 0.8309, 0.8206, 0.9907], ["S", 0.8297, 0.82, 0.1199], ["Mo", 0.3302, 0.4861, 0.054], ["S", 0.9969, 0.1521, 0.9905], ["S", 0.9961, 0.1535, 0.1199], ["Mo", 0.4977, 0.8197, 0.0559], ["S", 0.1632, 0.4866, 0.99], ["S", 0.1641, 0.4844, 0.1182], ["Mo", 0.4975, 0.3199, 0.0553], ["S", 0.1641, 0.9884, 0.9921], ["S", 0.1629, 0.9869, 0.1204], ["Mo", 0.6636, 0.6532, 0.0549], ["S", 0.3301, 0.3183, 0.9906], ["S", 0.3298, 0.3208, 0.1191], ["Mo", 0.8303, 0.9866, 0.0553], ["S", 0.4976, 0.6543, 0.9902], ["S", 0.4955, 0.6514, 0.1192], ["Mo", 0.6637, 0.1527, 0.0557], ["S", 0.3311, 0.8203, 0.9924], ["S", 0.3295, 0.8191, 0.1204], ["Mo", 0.8299, 0.486, 0.0552], ["S", 0.4967, 0.1522, 0.9913], ["S", 0.4979, 0.1539, 0.1205], ["Mo", 0.9966, 0.8201, 0.0556], ["S", 0.6637, 0.4862, 0.9905], ["S", 0.6652, 0.4882, 0.1194], ["Mo", 0.9963, 0.3187, 0.0545], ["S", 0.6639, 0.9869, 0.9912], ["S", 0.6642, 0.9863, 0.1201], ["Ti", 0.9376, 0.0838, 0.6481], ["O", 0.4579, 0.9386, 0.8672], ["Hf", 0.4671, 0.6989, 0.3776], ["O", 0.0267, 0.6623, 0.8167], ["O", 0.4232, 0.392, 0.6283], ["O", 0.3195, 0.1456, 0.5798], ["O", 0.3536, 0.3814, 0.5134], ["O", 0.6787, 0.2998, 0.6755], ["O", 0.6331, 0.6995, 0.2347], ["O", 0.5141, 0.7809, 0.7842], ["Ti", 0.7082, 0.6649, 0.5689], ["Ti", 0.0707, 0.8535, 0.8208], ["Ti", 0.6418, 0.3654, 0.365], ["O", 0.6682, 0.4879, 0.3114], ["Ti", 0.4429, 0.3257, 0.5547], ["O", 0.4014, 0.1772, 0.7113], ["Ti", 0.6352, 0.8639, 0.2713], ["Ti", 0.2736, 0.7089, 0.2733], ["Ti", 0.0493, 0.6278, 0.746], ["Ti", 0.7828, 0.1267, 0.5391], ["O", 0.9202, 0.764, 0.3416], ["Ti", 0.16, 0.9997, 0.4455], ["Ti", 0.0576, 0.2492, 0.4495], ["O", 0.5141, 0.6296, 0.5617], ["O", 0.1104, 0.7797, 0.4398], ["O", 0.8297, 0.9583, 0.3043], ["O", 0.6118, 0.9977, 0.5042], ["O", 0.4417, 0.5807, 0.7148], ["Ti", 0.5621, 0.9823, 0.8019], ["O", 0.226, 0.2214, 0.3016], ["Ti", 0.9006, 0.026, 0.7939], ["Ti", 0.3854, 0.7255, 0.7301], ["Hf", 0.3971, 0.3906, 0.4313], ["Hf", 0.535, 0.7749, 0.5037], ["O", 0.2061, 0.3656, 0.3982], ["O", 0.6153, 0.4687, 0.4267], ["O", 0.4593, 0.6033, 0.4501], ["O", 0.0204, 0.2125, 0.8042], ["O", 0.9122, 0.0977, 0.4995], ["O", 0.7951, 0.4109, 0.4095], ["Ti", 0.1346, 0.9991, 0.5919], ["O", 0.0521, 0.3606, 0.3073], ["O", 0.8925, 0.5168, 0.5116], ["Ti", 0.3156, 0.1307, 0.3257], ["Ti", 0.5968, 0.0852, 0.3132], ["O", 0.228, 0.3004, 0.7166], ["Ti", 0.4365, 0.5828, 0.6342], ["O", 0.4029, 0.7982, 0.4365], ["Ti", 0.7078, 0.4165, 0.4816], ["Ti", 0.8556, 0.894, 0.4812], ["O", 0.7448, 0.2819, 0.3185], ["O", 0.1163, 0.1746, 0.6164], ["O", 0.3331, 0.9941, 0.4778], ["O", 0.0488, 0.8238, 0.7414], ["O", 0.7858, 0.0555, 0.6066], ["O", 0.6413, 0.4735, 0.5474], ["O", 0.5514, 0.9002, 0.3379], ["O", 0.1568, 0.8417, 0.5859], ["O", 0.4538, 0.1121, 0.2881], ["Hf", 0.2717, 0.9608, 0.7256], ["Hf", 0.096, 0.3584, 0.7477], ["O", 0.6351, 0.7226, 0.3333], ["O", 0.4449, 0.7849, 0.2426], ["Ti", 0.073, 0.7523, 0.3579], ["O", 0.9591, 0.9252, 0.837], ["Ti", 0.0079, 0.4587, 0.5439], ["O", 0.0162, 0.5676, 0.3521], ["Ti", 0.5424, 0.1095, 0.4672], ["O", 0.7383, 0.0126, 0.8149], ["O", 0.9418, 0.918, 0.6238], ["Hf", 0.8681, 0.7573, 0.684], ["Ti", 0.5554, 0.5538, 0.2811], ["Ti", 0.2753, 0.8052, 0.4802], ["O", 0.4346, 0.7588, 0.6526], ["O", 0.6761, 0.6693, 0.6432], ["O", 0.8842, 0.6794, 0.5936], ["O", 0.1385, 0.6553, 0.5262], ["O", 0.505, 0.3734, 0.2315], ["O", 0.1848, 0.0204, 0.6673], ["O", 0.9723, 0.9616, 0.4165], ["O", 0.6044, 0.167, 0.787], ["O", 0.1485, 0.5775, 0.226], ["O", 0.3845, 0.7967, 0.5438], ["O", 0.2025, 0.9856, 0.3711], ["Ti", 0.2271, 0.3895, 0.3188], ["Ti", 0.581, 0.2802, 0.7384], ["O", 0.0413, 0.54, 0.6164], ["O", 0.2094, 0.5761, 0.7588], ["O", 0.9011, 0.5899, 0.6938], ["O", 0.9507, 0.4283, 0.7445], ["O", 0.9678, 0.2628, 0.6812], ["O", 0.908, 0.9985, 0.7184], ["O", 0.3541, 0.4801, 0.2518], ["Hf", 0.2463, 0.7088, 0.6106], ["O", 0.2069, 0.1783, 0.4515], ["O", 0.7275, 0.8431, 0.5405], ["O", 0.201, 0.8145, 0.3], ["O", 0.2437, 0.993, 0.8035], ["O", 0.7534, 0.7318, 0.7521], ["O", 0.2883, 0.6173, 0.3344], ["Ti", 0.9893, 0.7194, 0.5324], ["O", 0.93, 0.2521, 0.4048], ["O", 0.2636, 0.529, 0.6115], ["O", 0.7199, 0.2477, 0.4965], ["Ti", 0.5767, 0.6, 0.7694], ["O", 0.212, 0.755, 0.6932], ["O", 0.506, 0.2579, 0.4893], ["O", 0.8679, 0.3044, 0.5811], ["O", 0.0841, 0.3792, 0.4995], ["Hf", 0.8794, 0.39, 0.6635], ["O", 0.5911, 0.4421, 0.7605], ["O", 0.1834, 0.8436, 0.8901], ["O", 0.7058, 0.8419, 0.4318], ["O", 0.8308, 0.7108, 0.4944], ["O", 0.4326, 0.2626, 0.3743], ["O", 0.5722, 0.1305, 0.3952], ["O", 0.43, 0.4957, 0.3492], ["O", 0.4357, 0.9275, 0.7398], ["O", 0.6695, 0.0434, 0.2541], ["O", 0.0507, 0.9333, 0.5158], ["Ti", 0.9196, 0.3737, 0.3544], ["Ti", 0.8257, 0.8564, 0.3597], ["Ti", 0.284, 0.2302, 0.6639], ["O", 0.5278, 0.5757, 0.8427], ["H", 0.0739, 0.4915, 0.2419], ["H", 0.425, 0.3336, 0.207], ["H", 0.5413, 0.3097, 0.2357], ["H", 0.339, 0.5329, 0.2233], ["H", 0.2853, 0.8883, 0.8809], ["H", 0.1516, 0.7462, 0.8982], ["H", 0.4895, 0.9034, 0.8973], ["H", 0.5128, 0.6483, 0.8575]]}, "structure_after_r2scan": {"lattice_angstrom": [[11.0, 0.0, 0.0], [-5.5, 9.526, 0.0], [0.0, 0.0, 24.104]], "sites_fractional": [["Mo", 0.1464, 0.6214, 0.0556], ["S", 0.8123, 0.2875, 0.9904], ["S", 0.8139, 0.2891, 0.1203], ["Mo", 0.3133, 0.9559, 0.0563], ["S", 0.9805, 0.6225, 0.9905], ["S", 0.9799, 0.6215, 0.1202], ["Mo", 0.146, 0.1222, 0.0563], ["S", 0.8137, 0.7887, 0.9904], ["S", 0.8136, 0.7885, 0.1203], ["Mo", 0.3135, 0.4556, 0.0548], ["S", 0.9802, 0.1212, 0.9906], ["S", 0.9788, 0.1219, 0.1206], ["Mo", 0.4799, 0.7882, 0.0563], ["S", 0.1463, 0.4551, 0.9902], ["S", 0.1462, 0.4536, 0.1193], ["Mo", 0.4808, 0.2891, 0.0556], ["S", 0.147, 0.9577, 0.992], ["S", 0.1459, 0.9551, 0.1211], ["Mo", 0.647, 0.6224, 0.0553], ["S", 0.3132, 0.2879, 0.9909], ["S", 0.3138, 0.2899, 0.1201], ["Mo", 0.8136, 0.955, 0.0555], ["S", 0.4804, 0.623, 0.9905], ["S", 0.4793, 0.6209, 0.1202], ["Mo", 0.6465, 0.122, 0.0559], ["S", 0.3143, 0.7889, 0.992], ["S", 0.3123, 0.788, 0.1208], ["Mo", 0.8139, 0.4553, 0.055], ["S", 0.4797, 0.1218, 0.9911], ["S", 0.4806, 0.1228, 0.121], ["Mo", 0.9801, 0.7889, 0.0556], ["S", 0.6467, 0.4555, 0.9904], ["S", 0.649, 0.4566, 0.1197], ["Mo", 0.9794, 0.2877, 0.055], ["S", 0.646, 0.9549, 0.9912], ["S", 0.6472, 0.9549, 0.1206], ["Ti", 0.9441, 0.0933, 0.6499], ["O", 0.4632, 0.9417, 0.8685], ["Hf", 0.4709, 0.7115, 0.378], ["O", 0.0309, 0.6685, 0.8146], ["O", 0.4315, 0.3986, 0.6282], ["O", 0.3237, 0.1537, 0.5782], ["O", 0.3613, 0.3918, 0.5135], ["O", 0.6846, 0.3023, 0.6769], ["O", 0.6347, 0.71, 0.2344], ["O", 0.5297, 0.7918, 0.7829], ["Ti", 0.713, 0.6724, 0.5676], ["Ti", 0.0737, 0.8604, 0.8198], ["Ti", 0.6415, 0.3749, 0.3638], ["O", 0.6685, 0.4967, 0.3101], ["Ti", 0.4494, 0.3335, 0.554], ["O", 0.4081, 0.1831, 0.7125], ["Ti", 0.6367, 0.8737, 0.2708], ["Ti", 0.274, 0.716, 0.274], ["Ti", 0.0561, 0.6354, 0.7446], ["Ti", 0.787, 0.1351, 0.5396], ["O", 0.9226, 0.772, 0.3418], ["Ti", 0.1656, 0.0109, 0.4461], ["Ti", 0.0565, 0.253, 0.4483], ["O", 0.5182, 0.638, 0.5619], ["O", 0.1126, 0.7905, 0.442], ["O", 0.833, 0.9675, 0.3048], ["O", 0.6153, 0.0063, 0.506], ["O", 0.4504, 0.5864, 0.7157], ["Ti", 0.5688, 0.9877, 0.8038], ["O", 0.2261, 0.2311, 0.302], ["Ti", 0.9101, 0.0439, 0.7963], ["Ti", 0.3959, 0.7345, 0.7305], ["Hf", 0.3982, 0.4017, 0.4309], ["Hf", 0.5383, 0.7824, 0.5044], ["O", 0.2067, 0.3747, 0.3978], ["O", 0.6155, 0.4762, 0.4263], ["O", 0.459, 0.6126, 0.45], ["O", 0.0319, 0.2303, 0.8049], ["O", 0.9119, 0.1033, 0.4982], ["O", 0.7968, 0.4209, 0.4089], ["Ti", 0.1379, 0.0079, 0.5909], ["O", 0.0537, 0.3723, 0.3067], ["O", 0.8967, 0.5259, 0.5111], ["Ti", 0.3173, 0.1407, 0.325], ["Ti", 0.6007, 0.0957, 0.3132], ["O", 0.2343, 0.3041, 0.7155], ["Ti", 0.444, 0.59, 0.6351], ["O", 0.4092, 0.8131, 0.4376], ["Ti", 0.7128, 0.4235, 0.48], ["Ti", 0.8584, 0.9009, 0.4803], ["O", 0.7479, 0.293, 0.3182], ["O", 0.1229, 0.1796, 0.6167], ["O", 0.3367, 0.0058, 0.4771], ["O", 0.0537, 0.8324, 0.74], ["O", 0.7947, 0.0643, 0.607], ["O", 0.647, 0.4832, 0.5461], ["O", 0.5581, 0.9137, 0.3388], ["O", 0.163, 0.8476, 0.5797], ["O", 0.4565, 0.1215, 0.289], ["Hf", 0.2781, 0.9678, 0.7262], ["Hf", 0.1078, 0.3695, 0.7463], ["O", 0.636, 0.7322, 0.3323], ["O", 0.4474, 0.7956, 0.2446], ["Ti", 0.0769, 0.7629, 0.3591], ["O", 0.9659, 0.9365, 0.8361], ["Ti", 0.0112, 0.465, 0.5428], ["O", 0.0208, 0.5787, 0.3547], ["Ti", 0.5476, 0.117, 0.4669], ["O", 0.7462, 0.0253, 0.8194], ["O", 0.9509, 0.9266, 0.6272], ["Hf", 0.8723, 0.7574, 0.6826], ["Ti", 0.5551, 0.5637, 0.2805], ["Ti", 0.2804, 0.8167, 0.4821], ["O", 0.4416, 0.7655, 0.653], ["O", 0.6808, 0.6738, 0.6424], ["O", 0.8905, 0.6896, 0.5926], ["O", 0.1446, 0.6563, 0.5238], ["O", 0.4916, 0.3725, 0.2348], ["O", 0.1984, 0.0242, 0.6642], ["O", 0.9754, 0.9722, 0.4162], ["O", 0.6089, 0.1721, 0.7884], ["O", 0.1508, 0.5855, 0.2257], ["O", 0.3892, 0.8062, 0.5446], ["O", 0.2055, 0.9958, 0.3716], ["Ti", 0.2272, 0.3982, 0.3189], ["Ti", 0.5881, 0.2858, 0.7399], ["O", 0.0457, 0.5474, 0.6149], ["O", 0.2194, 0.5864, 0.7581], ["O", 0.9046, 0.5925, 0.6927], ["O", 0.9604, 0.4365, 0.7433], ["O", 0.9812, 0.2764, 0.679], ["O", 0.9106, 0.0163, 0.7214], ["O", 0.355, 0.4944, 0.2528], ["Hf", 0.2509, 0.7136, 0.6106], ["O", 0.2101, 0.1892, 0.4516], ["O", 0.7325, 0.8504, 0.5403], ["O", 0.2026, 0.823, 0.3008], ["O", 0.2469, 0.9982, 0.8042], ["O", 0.7613, 0.7367, 0.7506], ["O", 0.2903, 0.6295, 0.3361], ["Ti", 0.9955, 0.727, 0.5309], ["O", 0.9292, 0.2591, 0.4039], ["O", 0.2695, 0.5359, 0.613], ["O", 0.7274, 0.2565, 0.4948], ["Ti", 0.5868, 0.6075, 0.7704], ["O", 0.2161, 0.7628, 0.6914], ["O", 0.5135, 0.2651, 0.4895], ["O", 0.8689, 0.3123, 0.581], ["O", 0.0847, 0.3808, 0.4993], ["Hf", 0.8853, 0.3963, 0.6628], ["O", 0.5988, 0.4478, 0.7627], ["O", 0.1829, 0.8375, 0.889], ["O", 0.7071, 0.8492, 0.4312], ["O", 0.8348, 0.7189, 0.4932], ["O", 0.4336, 0.2728, 0.3735], ["O", 0.5749, 0.1416, 0.3948], ["O", 0.4318, 0.5069, 0.3492], ["O", 0.4373, 0.9299, 0.7424], ["O", 0.6729, 0.0535, 0.2537], ["O", 0.0522, 0.9434, 0.5157], ["Ti", 0.9214, 0.3838, 0.3546], ["Ti", 0.8279, 0.8645, 0.3595], ["Ti", 0.2936, 0.2353, 0.6632], ["O", 0.5485, 0.5948, 0.8447], ["H", 0.0796, 0.4966, 0.2413], ["H", 0.4174, 0.3373, 0.2071], ["H", 0.5453, 0.3253, 0.2307], ["H", 0.3373, 0.539, 0.2217], ["H", 0.2858, 0.8866, 0.8821], ["H", 0.1527, 0.7385, 0.8911], ["H", 0.5101, 0.9411, 0.9023], ["H", 0.5352, 0.6695, 0.8587]]}, "definitions": "The barrier for holes is the channel's valence edge less the insulator's, and that for electrons is the insulator's conduction edge less the channel's. By our own rule, the glass's valence edge passes over one filled level for every 20 anions, which in oxides usually puts it 0.2 to 0.7 eV under the highest, and with nitrogen can put it further. Its conduction edge passes over up to as many empty levels that are spread over fewer than ten atoms.", "run_times": ["r²SCAN and HSE06 on the channel in our DFT code, 2 runs (3 to 12 atoms): 8 to 30 s each on 16 vCPUs (AMD EPYC, Intel Xeon).", "melt, quench and vibrations of the glass with PET-MAD, 6 runs (105 atoms): 1,801 to 2,863 s each on 4 vCPUs (AMD EPYC).", "r²SCAN relaxation of the glass in our DFT code, 6 runs (105 atoms): 238 to 705 s each on 16 vCPUs (AMD EPYC, Intel Xeon).", "levels of the glass in our DFT code, once with HSE06 and twice with dielectric-dependent PBE0, 6 runs (105 atoms): 349 to 1,155 s each on 16 vCPUs (AMD EPYC, Intel Xeon).", "melt and quench of the film with PET-MAD, 16 runs (132 atoms): 1,575 to 3,360 s each on 4 vCPUs (AMD EPYC).", "relaxation of the sheet on the film with PET-MAD and D3, 16 runs (168 atoms): 433 to 799 s each on 4 vCPUs (AMD EPYC).", "r²SCAN+rVV10 relaxation of the stack in our DFT code, 16 runs (168 atoms): 80 to 182 s each on 16 vCPUs (AMD EPYC, Intel Xeon)."]}